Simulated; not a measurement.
{"formula": "TiCoNiIn", "space_group": "F-43m", "property": "orbital make-up of the electronic states", "method": {"name": "r²SCAN, with Löwdin's projections of the states", "program": "our DFT code", "known_error": "In our tests on 61 crystals, our DFT code and VASP agreed within 0.05 eV on a centre and 1 point on a share nine times in ten, but another choice of orbitals often changes a share by 10 to 60% of itself, and typically moves a centre by 0.1 eV, or by 0.3 for an early metal's d and 0.7 for a metal's p."}, "notes": ["Our DFT code projects the states on free atoms' orbitals, made orthogonal by Löwdin's method, and our own script averages over energy, so counts and shares are approximate.", "A shell's centre is the mean energy of the middle 80% of its filled states, over all its element's atoms, and its marks are the means around their 10% and 90% points. Its count includes its share of the bonds, so a formally empty shell has one too.", "Energies are from the Fermi level, and states are counted down to −12 eV, or −17 for Ti 3d, In 5s and In 5p. A shell may have gaps between its marks, so its centre is a mean and needn't be a level. Weight in a distant band can pull a mark far out, and the centre too.", "Densities of states are of both spins, and are converged to about 5%, except beside narrow peaks and in dips. Those at the Fermi level are averaged over about 0.1 eV, so beside a steep edge they take in its tail.", "The rest of the states lies in shells that aren't named, such as most elements' outer s, or in no orbital, as between the atoms. Most metals' empty p shells aren't projected on, so their neighbours' counts and shares take in part of that weight.", "These states are calculated without spin–orbit coupling, which would split In 5p.", "The remaining notes are on the crystal's structure and ground state.", "r²SCAN puts the magnetic metals Cr, Fe and Co too low in energy beside many of their compounds, so one that has been made can seem unstable, most of all where that element is among its competing phases.", "r²SCAN can give a metal moments that are too large, or that the real one lacks, and can choose the wrong order."], "structure": {"cell": {"a": 6.091}, "sites": [["Ti", "4a", 0, 0, 0], ["Co", "4c", 0.25, 0.25, 0.25], ["Ni", "4d", 0.75, 0.75, 0.75], ["In", "4b", 0.5, 0.5, 0.5]], "relaxed_in": "r²SCAN", "starting_structure": "a calculated one from the Open Quantum Materials Database"}, "values": {"filled_shells": {"Ti 3d": {"electrons_per_atom": 2.9, "centre_eV": -2.15, "lower_mark_eV": -4.7, "upper_mark_eV": -0.5}, "Co 3d": {"electrons_per_atom": 7.8, "centre_eV": -2.42, "lower_mark_eV": -3.9, "upper_mark_eV": -1.1}, "Ni 3d": {"electrons_per_atom": 8.8, "centre_eV": -2.42, "lower_mark_eV": -3.6, "upper_mark_eV": -1.4}, "In 5s": {"electrons_per_atom": 1.2, "centre_eV": -7.02, "lower_mark_eV": -8.7, "upper_mark_eV": -3.4}, "In 5p": {"electrons_per_atom": 2.8, "centre_eV": -3.43, "lower_mark_eV": -6.0, "upper_mark_eV": -1.0}}, "states_at_the_fermi_level_per_eV_per_atom": 0.26, "mean_states_per_eV_per_atom_in_ranges_from_the_fermi_level": {"−1.5 to 0 eV": 0.75, "−0.3 to 0 eV": 0.29, "0 to 0.3 eV": 0.32, "0 to 1.5 eV": 0.84}, "shares_at_the_fermi_level_percent": {"Ti 3d": 52, "Ni 3d": 20, "In 5p": 10, "Co 3d": 9, "In 5s": 1, "the rest": 8}, "states_at_the_fermi_level_per_eV_per_atom_of_its_element": {"Ti 3d": 0.55, "Co 3d": 0.099, "Ni 3d": 0.21, "In 5s": 0.006, "In 5p": 0.11}}, "ground_state": {"method": "r²SCAN", "program": "our DFT code", "energy_above_hull_meV_per_atom": 10, "magnetic_order": "ferromagnetic"}, "notes_on_the_results": {"notes": ["Within 1.5 eV of the Fermi level the density of states, per eV and atom and averaged over about 0.1 eV, is highest (1.91) at the upper end of that range. Within 1.5 eV of the Fermi level it is lowest (0.26) at the Fermi level."]}, "run_times": {"this_property": ["Our DFT code, r²SCAN single point with density of states (4 atoms, 10×10×10 k-mesh, 19×19×19 k-mesh for the density of states, spin-polarised): 49 s on 4 vCPUs (AMD EPYC)."]}}